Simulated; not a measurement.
{"material": "ZrO2 with N on 3.12% of the anion sites and compensating vacancies on 1.56% of the O sites, as a (001) film at -2% biaxial strain", "series": ["Fluorite oxides with 2 N on anion sites and 1 anion vacancy, in a cell of 32 formula units, as a (001) film at -2% strain: the host changes", "ZrO2 with 2 N on anion sites and 1 anion vacancy, in a cell of 32 formula units, as a (001) film: the strain changes"], "method": "Plane-wave PAW DFT in our DFT code, with static nuclei, in a neutral periodic cell of 32 formula units, Zr32O61N2. Structures were searched with the learned potential PET-MAD, which also proposed the steps, and relaxed on r²SCAN+rVV10's forces at the k-point (¼, ¼, ¼). Values in r²SCAN, PBEsol and LDA are each relaxed again in that functional, on its own lattice, and HSE06's are single points on the r²SCAN+rVV10 structures. Energies, gaps and charges are taken on four k-points that include Γ, after a search for lower electronic states, which also tries spin in the main method, and in the others if the gap is narrow. A gap is between the last filled and the first empty level there, a defect's included. The smooth cutoff is centred at 570 eV, or 510 eV in HSE06. The film is a bulk cell with no surfaces, whose plane is held at this strain from the same composition's stress-free polar phase (positive is tensile). It can stretch and shear out of that plane. The polar phase's long axis is a, its polar and spacer layers alternate along b, and its polar axis is c. Space groups are those of the pure oxides. The starting state was tested for a plateau by relaxing its atoms further, towards 0.001 eV/Å, and then its cell if they moved, and any fall of over 0.5 meV per formula unit was kept. The reversed states and any minimum on a route weren't tested so. Coordinations are Hoppe's effective ones, with their weighted bond lengths. The dopants' and vacancies' sites aren't searched again in the reversed state, so it can differ in energy. Uniform reversal is a climbing elastic band on which the rows of anions along c are held in step, as is the ions' net shift along a and b. The atoms are otherwise free. A barrier is its top over the starting state. That top wasn't tested for a second unstable direction, so a lower way may lie beside it. The polarisation is half the charge that a reversal moves along c, by Berry phases. Those phases, and the images' and the reversed state's energies, are at (¼, ¼, ¼). The steepest slope is the field along c at which the band's own path would run downhill throughout. Nothing is relaxed in a field, so it only estimates the intrinsic coercive field. Real films switch by nuclei and moving walls, at lower fields. The free path holds no atoms, and its barrier depends on the cell's size. It was searched with PET-MAD, on which its way between the saddles rests. The other methods have only the saddle that is highest in the main one.", "known_errors": ["The checks against measurements give mean differences, for r²SCAN+rVV10 unless another method is named. Our marks were set beforehand. A value's is in brackets, and changes between compositions or stresses have to be within 50% of their size, with 80% going the right way.", "The polarisation by the tetragonal route, against spontaneous ones inferred from Y-doped HfO2 films: 12% off on 3 values (mark 20%). This met our marks.", "That polarisation, against √3 times the remanent one of (111) HfO2 films with Ce, Y or Zr: 2.1 times as large on 5 values (mark 20%); the changes are 46% off; 2 of 2 go the right way. This missed our marks. A remanent value counts only the part of a film that is polar and switches.", "The steepest slope of a uniform reversal's energy against its polarisation, on the route where it's least, against the coercive fields along c of (111) HfO2 films with Ce, Y or Zr: 7.7 times as large on 5 values (mark 50%). This missed our marks. Films switch by nuclei and moving walls.", "Barriers have no measured values. Other dopants weren't checked, nor the effects of vacancies or strain.", "VASP's r²SCAN+rVV10 differs by 4% on 22 barriers (of 74 meV per formula unit on average).", "In undoped crystals, on 24 barriers (of 106 meV per formula unit on average), the differences from the RPA are 5% for r²SCAN+rVV10, 7% for r²SCAN, 5% for PBEsol, 9% for LDA and 12% for HSE06.", "The free path is searched twice, the second time harder, and the lower sound one is kept. ", "Our DFT code warns that the Berry phases' mesh is coarse, but 2×2×4 k-points changed 15 polarisations by 0.3% at most.", "Another quasi-random arrangement of the dopants changed 48 uniform barriers by 11% on average, and 37 meV per formula unit at most."], "starting_state": {"r²SCAN+rVV10": {"a_b_c_A": [5.161, 4.963, 5.172], "angles_deg": [90.0, 90.3, 90.0], "volume_per_cation_site_A3": 33.12, "by_element": {"Zr": {"coordination": 6.7, "bond_A": 2.131, "bader_charge_e": 2.67}, "O": {"coordination": 3.4, "bond_A": 2.129, "bader_charge_e": -1.34}, "N": {"coordination": 3.9, "bond_A": 2.124, "bader_charge_e": -1.69}}, "mean_anion_shifts_from_fluorite_A": {"tetragonal_along_a": 0.329, "polar_along_c": 0.288, "antipolar_along_c": 0.281}, "mean_stress_in_the_plane_GPa": -9.7}, "gap_eV": {"r²SCAN+rVV10": 3.74, "HSE06": 4.73}}, "uniform_reversal": {"by the tetragonal structure": {"motion": "The threefold oxygens go back through their fluorite sites, and the same layers end polar.", "barrier_meV_per_formula_unit": {"r²SCAN+rVV10": 33.9, "r²SCAN": 34.5, "PBEsol": 31.9, "HSE06": 32.2}, "polarisation_uC_per_cm2": {"r²SCAN+rVV10": 55.1, "r²SCAN": 54.0, "PBEsol": 55.6, "LDA": 55.8}, "steepest_slope_as_a_field_there_and_back_MV_per_cm": {"r²SCAN+rVV10": [8.8, 6.9], "r²SCAN": [9.1, 6.4], "PBEsol": [8.5, 6.7], "LDA": [9.3, 9.3]}, "reversed_state's_energy_meV_per_formula_unit": {"r²SCAN+rVV10": 14.5, "r²SCAN": 13.7, "PBEsol": 13.0, "LDA": 13.6}, "r²SCAN+rVV10": {"tetragonal_minimum": "yes", "anions'_mean_travel_against_the_cations_A": 0.562, "effective_charge_of_an_anion_over_that_travel_e": -2.06, "images": {"charge_switched_uC_per_cm2": [0.0, 7.0, 15.4, 25.9, 32.8, 42.2, 54.7, 67.6, 78.3, 87.4, 95.9, 103.3, 110.2], "energy_meV_per_formula_unit": [0.0, 6.3, 21.1, 30.3, 26.5, 14.0, 3.7, 13.7, 28.2, 33.7, 28.6, 19.3, 14.5], "largest_force_left_eV_per_A": 0.07}}, "top": {"r²SCAN+rVV10": {"a_b_c_A": [5.161, 4.963, 5.166], "angles_deg": [90.1, 89.7, 90.0], "volume_per_cation_site_A3": 33.08, "by_element": {"Zr": {"coordination": 6.5, "bond_A": 2.129, "bader_charge_e": 2.68}, "O": {"coordination": 3.3, "bond_A": 2.129, "bader_charge_e": -1.35}, "N": {"coordination": 3.9, "bond_A": 2.126, "bader_charge_e": -1.7}}, "mean_anion_shifts_from_fluorite_A": {"tetragonal_along_a": 0.274, "polar_along_c": -0.149, "antipolar_along_c": -0.12}, "mean_stress_in_the_plane_GPa": -9.9}, "gap_eV": {"r²SCAN+rVV10": 3.8, "HSE06": 4.77}}}, "with the layers changing roles": {"motion": "The spacer layers turn polar as the polar ones turn into spacers. Halfway is the Pbcn structure, or the tetragonal one where the antipolar shift vanishes.", "barrier_meV_per_formula_unit": {"r²SCAN+rVV10": 56.0, "r²SCAN": 54.7, "PBEsol": 54.4, "HSE06": 54.0}, "polarisation_uC_per_cm2": {"r²SCAN+rVV10": 57.0, "r²SCAN": 55.5, "PBEsol": 57.2, "LDA": 57.9}, "steepest_slope_as_a_field_there_and_back_MV_per_cm": {"r²SCAN+rVV10": [10.2, 6.1], "r²SCAN": [8.7, 5.2], "PBEsol": [9.9, 5.9], "LDA": [13.0, 8.8]}, "reversed_state's_energy_meV_per_formula_unit": {"r²SCAN+rVV10": 39.3, "r²SCAN": 39.3, "PBEsol": 40.5, "LDA": 41.6}, "antipolar_shift_near_halfway_A": {"r²SCAN+rVV10": 0.0, "r²SCAN": 0.0, "PBEsol": 0.0, "LDA": 0.0}, "r²SCAN+rVV10": {"anions'_mean_travel_against_the_cations_A": 0.576, "effective_charge_of_an_anion_over_that_travel_e": -2.08, "images": {"charge_switched_uC_per_cm2": [0.0, 11.9, 23.1, 33.8, 43.7, 51.3, 56.8, 63.0, 71.8, 81.8, 92.9, 103.1, 114.1], "energy_meV_per_formula_unit": [0.0, 14.6, 29.2, 26.3, 14.4, 7.2, 6.3, 11.1, 27.1, 46.7, 55.8, 48.5, 39.3], "largest_force_left_eV_per_A": 0.04}}, "top": {"r²SCAN+rVV10": {"a_b_c_A": [5.161, 4.963, 5.174], "angles_deg": [90.5, 89.7, 90.0], "volume_per_cation_site_A3": 33.13, "by_element": {"Zr": {"coordination": 6.5, "bond_A": 2.124, "bader_charge_e": 2.67}, "O": {"coordination": 3.4, "bond_A": 2.128, "bader_charge_e": -1.35}, "N": {"coordination": 3.1, "bond_A": 2.071, "bader_charge_e": -1.69}}, "mean_anion_shifts_from_fluorite_A": {"tetragonal_along_a": 0.291, "polar_along_c": -0.175, "antipolar_along_c": 0.151}, "mean_stress_in_the_plane_GPa": -10.6}, "gap_eV": {"r²SCAN+rVV10": 3.41, "HSE06": 4.32}}}, "across the cation planes": {"motion": "The threefold oxygens go on through a plane of cations, by the Pbcm structure. That moves charge the opposite way to the other two routes.", "barrier_meV_per_formula_unit": {"r²SCAN+rVV10": 128.5, "r²SCAN": 136.8, "PBEsol": 128.4, "LDA": 131.7, "HSE06": 153.9}, "polarisation_uC_per_cm2": {"r²SCAN+rVV10": 65.2, "r²SCAN": 65.7, "PBEsol": 65.3, "LDA": 66.9}, "steepest_slope_as_a_field_there_and_back_MV_per_cm": {"r²SCAN+rVV10": [17.3, 15.9], "r²SCAN": [18.0, 16.5], "PBEsol": [17.7, 17.0], "LDA": [18.5, 18.2]}, "reversed_state's_energy_meV_per_formula_unit": {"r²SCAN+rVV10": 19.6, "r²SCAN": 19.3, "PBEsol": 17.5, "LDA": 17.8}, "r²SCAN+rVV10": {"anions'_mean_travel_against_the_cations_A": 0.701, "effective_charge_of_an_anion_over_that_travel_e": -1.95, "images": {"charge_switched_uC_per_cm2": [0.0, 8.1, 19.6, 33.4, 48.1, 63.0, 76.3, 94.6, 110.3, 122.6, 130.3], "energy_meV_per_formula_unit": [0.0, 8.4, 41.0, 88.2, 116.8, 121.7, 128.7, 105.2, 56.0, 26.2, 19.6], "largest_force_left_eV_per_A": 0.03}}, "top": {"r²SCAN+rVV10": {"a_b_c_A": [5.161, 4.963, 5.148], "angles_deg": [90.6, 89.9, 90.0], "volume_per_cation_site_A3": 32.97, "by_element": {"Zr": {"coordination": 6.2, "bond_A": 2.12, "bader_charge_e": 2.65}, "O": {"coordination": 3.1, "bond_A": 2.111, "bader_charge_e": -1.34}, "N": {"coordination": 4.0, "bond_A": 2.104, "bader_charge_e": -1.66}}, "mean_anion_shifts_from_fluorite_A": {"tetragonal_along_a": 0.375, "polar_along_c": 0.692, "antipolar_along_c": 0.686}, "mean_stress_in_the_plane_GPa": -5.7}, "gap_eV": {"r²SCAN+rVV10": 3.28, "HSE06": 4.28}}}}, "easiest_uniform_route": {"r²SCAN+rVV10": "by the tetragonal structure", "r²SCAN": "by the tetragonal structure", "PBEsol": "by the tetragonal structure", "HSE06": "by the tetragonal structure"}, "lowest_free_path_found": {"search": "PET-MAD relaxed 14 paths, towards 3 reversed states. The one that was kept, by its r²SCAN+rVV10 top, began as the route by the tetragonal structure, taken as a moving front. It has 2 high summits in PET-MAD, of which r²SCAN+rVV10 refined 1.", "barrier_meV_per_formula_unit": {"r²SCAN+rVV10": 29.8, "r²SCAN": 30.7, "PBEsol": 27.8, "LDA": 22.1, "HSE06": 28.8}, "r²SCAN+rVV10": {"barrier_eV_per_cell": 0.95, "barrier_over_the_lowest_uniform_one": 0.88, "rows_of_oxygen_at_the_top": {"under a fifth of the way": 0, "on their way": 6, "over four fifths of the way": 2}}, "top": {"r²SCAN+rVV10": {"a_b_c_A": [5.161, 4.963, 5.164], "angles_deg": [90.1, 89.5, 90.0], "volume_per_cation_site_A3": 33.07, "by_element": {"Zr": {"coordination": 6.6, "bond_A": 2.131, "bader_charge_e": 2.68}, "O": {"coordination": 3.4, "bond_A": 2.132, "bader_charge_e": -1.35}, "N": {"coordination": 3.9, "bond_A": 2.125, "bader_charge_e": -1.7}}, "mean_anion_shifts_from_fluorite_A": {"tetragonal_along_a": 0.274, "polar_along_c": -0.15, "antipolar_along_c": -0.121}, "mean_stress_in_the_plane_GPa": -9.7}, "gap_eV": {"r²SCAN+rVV10": 3.88, "HSE06": 4.86}}}, "changes": {"from": "ZrO2 with N on 3.12% of the anion sites and compensating vacancies on 1.56% of the O sites, as a (001) film at 0% biaxial strain", "the barrier to uniform reversal by the tetragonal structure, in meV per formula unit": {"r²SCAN+rVV10": -0.4, "r²SCAN": 0.2, "LDA": -5.0, "HSE06": -1.7, "methods_agree_on_the_sign": "too close to tell"}, "the barrier to uniform reversal with the layers changing roles, in meV per formula unit": {"r²SCAN+rVV10": 6.9, "r²SCAN": 7.5, "PBEsol": 4.8, "HSE06": 5.9, "methods_agree_on_the_sign": "yes"}, "the barrier to uniform reversal across the cation planes, in meV per formula unit": {"r²SCAN+rVV10": -21.1, "r²SCAN": -23.3, "PBEsol": -23.0, "LDA": -19.7, "HSE06": -25.6, "methods_agree_on_the_sign": "yes"}, "the barrier on the lowest free path found, in meV per formula unit": {"r²SCAN+rVV10": -2.5, "r²SCAN": -2.3, "PBEsol": -5.1, "LDA": -6.1, "HSE06": -5.1, "methods_agree_on_the_sign": "yes", "note": "The two paths differ in kind, as only one has its rows in step at its top."}, "the polarisation that reverses by the tetragonal structure, in μC/cm²": {"r²SCAN+rVV10": 6.0, "r²SCAN": 6.6, "PBEsol": 5.7, "LDA": 4.4, "methods_agree_on_the_sign": "yes"}, "the polarisation that reverses across the cation planes, in μC/cm²": {"r²SCAN+rVV10": -1.3, "r²SCAN": -1.8, "PBEsol": -0.9, "LDA": 0.3, "methods_agree_on_the_sign": "too close to tell"}}, "r²SCAN+rVV10_structure_at_the_top_by_the_tetragonal_structure": {"cell_A": [[10.322, 0.0, 0.0], [0.0, 9.926, 0.0], [0.046, -0.021, 10.331]], "fractional_positions": {"Zr": "0.9910 0.0047 0.0315; 0.0019 0.0138 0.5405; 0.0071 0.2451 0.2770; 0.0141 0.2408 0.7768; 0.9936 0.4957 0.0204; 0.9862 0.5147 0.5283; 0.0166 0.7301 0.2672; 0.0104 0.7447 0.7834; 0.2568 0.0065 0.2822; 0.2564 0.0076 0.7755; 0.2400 0.2437 0.0306; 0.2356 0.2466 0.5296; 0.2648 0.5057 0.2815; 0.2569 0.5043 0.7771; 0.2458 0.7491 0.0261; 0.2371 0.7477 0.5285; 0.4884 0.0078 0.0276; 0.4904 0.0054 0.5283; 0.5069 0.2520 0.2771; 0.5083 0.2450 0.7763; 0.4910 0.5042 0.0261; 0.4892 0.5079 0.5333; 0.5128 0.7463 0.2798; 0.5094 0.7449 0.7819; 0.7419 0.0088 0.2666; 0.7568 0.0051 0.7743; 0.7431 0.2518 0.0240; 0.7421 0.2454 0.5232; 0.7657 0.5135 0.2825; 0.7586 0.5051 0.7783; 0.7474 0.7469 0.0297; 0.7398 0.7419 0.5313", "O": "0.1398 0.1100 0.1517; 0.1062 0.1179 0.3989; 0.1091 0.1127 0.9062; 0.0826 0.3505 0.1228; 0.1686 0.3536 0.3670; 0.0829 0.3650 0.6276; 0.1616 0.3598 0.8805; 0.1458 0.6115 0.1494; 0.1188 0.6092 0.3978; 0.1398 0.6158 0.6489; 0.1100 0.6131 0.8996; 0.0909 0.8549 0.1209; 0.1343 0.8677 0.3827; 0.0839 0.8543 0.6304; 0.1661 0.8563 0.8744; 0.3886 0.1376 0.1508; 0.3559 0.1387 0.3995; 0.3921 0.1376 0.6490; 0.3585 0.1372 0.8998; 0.3346 0.3941 0.1245; 0.4192 0.3997 0.3754; 0.3344 0.3958 0.6240; 0.4136 0.3940 0.8724; 0.3974 0.6389 0.1496; 0.3622 0.6425 0.4010; 0.3880 0.6409 0.6514; 0.3589 0.6345 0.8991; 0.3385 0.8934 0.1296; 0.4085 0.8928 0.3753; 0.3334 0.8956 0.6219; 0.4140 0.8897 0.8814; 0.6373 0.1217 0.1441; 0.6031 0.1171 0.3961; 0.6415 0.1130 0.6457; 0.6077 0.1116 0.8953; 0.5844 0.3607 0.1238; 0.6700 0.3553 0.3697; 0.5839 0.3540 0.6216; 0.6607 0.3588 0.8756; 0.6469 0.6208 0.1538; 0.6107 0.6142 0.4030; 0.6363 0.6118 0.6544; 0.6111 0.6161 0.9048; 0.5958 0.8696 0.1321; 0.6680 0.8621 0.3805; 0.5837 0.8591 0.6303; 0.6677 0.8559 0.8765; 0.8863 0.1323 0.1522; 0.8587 0.1045 0.4027; 0.8861 0.1448 0.6533; 0.8580 0.1313 0.9026; 0.8368 0.3900 0.1286; 0.9143 0.3866 0.3815; 0.8285 0.4015 0.6180; 0.9081 0.3877 0.8745; 0.8972 0.6279 0.1409; 0.8876 0.6405 0.6564; 0.8596 0.6337 0.9005; 0.8502 0.8781 0.1546; 0.8373 0.8999 0.6128; 0.9112 0.8889 0.8831", "N": "0.1377 0.1153 0.6520; 0.8690 0.6565 0.3964"}}, "run_times": ["tighter r²SCAN+rVV10 relaxations of the phases in our DFT code, 6 runs (95 atoms): 41 to 92 s each on 8 vCPUs (AMD EPYC 9755, Intel Xeon).", "one route's r²SCAN+rVV10 relaxations and elastic bands in our DFT code, with starts and steps from PET-MAD, 3 runs (95 atoms): 635 to 835 s each on 8 vCPUs (AMD EPYC 9755).", "a search for paths with PET-MAD, and its r²SCAN+rVV10 saddles in our DFT code, 2 runs (95 atoms): 741 to 2,029 s each on 16 vCPUs (AMD EPYC 9755, Intel Xeon 6975P-C).", "r²SCAN+rVV10 single points in our DFT code, with a search for lower electronic states and Bader charges (95 atoms): 1,497 s on 8 vCPUs (AMD EPYC 9755).", "the phases, bands and saddle relaxed again in r²SCAN, in our DFT code, with steps from PET-MAD (95 atoms): 1,799 s on 8 vCPUs (AMD EPYC 9755).", "tighter r²SCAN relaxations of the phases in our DFT code (95 atoms): 213 s on 8 vCPUs (AMD EPYC 9755).", "r²SCAN single points in our DFT code, with a search for lower electronic states (95 atoms): 958 s on 8 vCPUs (AMD EPYC 9755).", "the phases, bands and saddle relaxed again in PBEsol, in our DFT code, with steps from PET-MAD (95 atoms): 1,203 s on 8 vCPUs (AMD EPYC 9755).", "tighter PBEsol relaxations of the phases in our DFT code (95 atoms): 163 s on 8 vCPUs (AMD EPYC 9755).", "PBEsol single points in our DFT code, with a search for lower electronic states (95 atoms): 239 s on 8 vCPUs (AMD EPYC 9755).", "the phases, bands and saddle relaxed again in LDA, in our DFT code, with steps from PET-MAD (95 atoms): 2,865 s on 8 vCPUs (AMD EPYC 9755).", "tighter LDA relaxations of the phases in our DFT code (95 atoms): 136 s on 8 vCPUs (AMD EPYC 9755).", "LDA single points in our DFT code, with a search for lower electronic states (95 atoms): 155 s on 8 vCPUs (AMD EPYC 9755).", "HSE06 single points in our DFT code, with a search for lower electronic states (95 atoms): 60 s on one H100.", "r²SCAN+rVV10 single points in our DFT code, with a search for lower electronic states and Berry phases (95 atoms): 1,858 s on 8 vCPUs (AMD EPYC 9755).", "r²SCAN single points in our DFT code, with a search for lower electronic states and Berry phases (95 atoms): 1,764 s on 8 vCPUs (AMD EPYC 9755).", "PBEsol single points in our DFT code, with a search for lower electronic states and Berry phases (95 atoms): 474 s on 8 vCPUs (AMD EPYC 9755).", "LDA single points in our DFT code, with a search for lower electronic states and Berry phases (95 atoms): 662 s on 8 vCPUs (AMD EPYC 9755)."]}